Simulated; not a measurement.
{"formula": "NiCu", "space_group": "R-3m", "property": "magnetic ground state among collinear orders", "method": {"name": "r²SCAN", "program": "dft", "known_error": "On metals of V to Ni other than oxides and halides in our tests, it told rightly whether a magnet has a net moment or is an antiferromagnet in 82 of 96, made strong magnets' net moments 14% too large on average, and gave moments to 13 of 22 that have no magnetic order. Its competing phases and elements may have used one too. Put on one zero, their energies agreed within 0.13 meV per atom in nine of ten, but about one magnetic run in fifty ended in another state."}, "notes": ["The moments are spins alone, and a site's is that within a sphere whose radius is about 0.4 of its atom's shortest bond."], "caution": "Some of these results are doubtful; see the notes after them.", "structure": {"cell": {"a": 2.481, "c": 12.243}, "sites": [["Ni", "3a", 0, 0, 0], ["Cu", "3b", 0, 0, 0.5]], "relaxed_in": "r²SCAN", "starting_structure": "a calculated one from the Materials Project"}, "values": {"magnetic_order": "antiferromagnetic", "kind_of_order_is_decided_in_this_method": false, "net_moment_μB_per_formula_unit": 0.0, "site_moments_μB": {"Ni": [0.45, -0.45]}, "list_of_orders": [{"order": "the ground state's order (spins opposed in none of the Ni–Ni pairs at 4.29 Å and all at 4.33 Å)", "energy_meV_per_magnetic_atom": -5.7}, {"order": "parallel spins", "energy_meV_per_magnetic_atom": 0}, {"order": "no moments", "energy_meV_per_magnetic_atom": 8.2}]}, "ground_state": {"method": "r²SCAN", "program": "dft", "energy_above_hull_meV_per_atom": 39}, "notes_on_the_results": {"notes": ["By their coarse meshes of k-points, the list's energies can be several meV off.", "The magnetic order is undecided, since the lowest states are too close to rank with confidence. One of them has a net moment of 0.4 μB per formula unit, and the values are for another. Spins are parallel out to 4.30 Å, and opposed in all of the Ni–Ni pairs at 4.32 Å and in none at 4.96 Å. The spins form alternating (001) layers, 4.1 Å apart. DFT often gives a metal weak moments that the real one lacks, so this one's may not be real.", "This is the lowest state found from six collinear starts. The list's distances and energies, per Ni, are from rougher runs with fewer k-points, on the structure relaxed from parallel spins. With the two compared states relaxed and with the full k-points, this state lies 3.3 meV per Ni below parallel spins."]}}